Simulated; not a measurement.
{"formula": "YRuIrSi2", "space_group": "I-4m2", "property": "Bader charges", "method": {"name": "r²SCAN, with Bader's analysis of the density", "program": "our DFT code", "known_error": "In our tests on over 100 crystals, our DFT code's and VASP's mean charges of an element differed by 0.01 e in the median, and by about 0.3 e at most, in perchlorates, where our DFT code's match a calculation with all the electrons."}, "notes": ["A Bader charge is not an oxidation state: in a salt it's usually smaller, and in an alloy it also counts how the atoms share the space.", "Our own script averages the atoms' charges, and gives any maximum of the density on a bond between two like atoms of a non-metal or metalloid to those atoms.", "Electrons between the atoms, as in an electride, count as an atom's unless the density has a maximum there.", "The values leave out spin–orbit coupling."], "values": {"mean_charges_e": {"Y": 1.8, "Ru": -1.01, "Ir": -1.89, "Si": 0.55}, "mean_basin_volumes_Å3": {"Y": 14.5, "Ru": 19.0, "Ir": 22.8, "Si": 13.0}}, "structure": {"cell": {"a": 4.116, "c": 9.71}, "sites": [["Y", "2a", 0, 0, 0], ["Ru", "2c", 0, 0.5, 0.25], ["Ir", "2d", 0, 0.5, 0.75], ["Si", "4e", 0, 0, 0.3724]], "relaxed_in": "r²SCAN", "starting_structure": "a calculated one from the Open Quantum Materials Database"}, "ground_state": {"method": "r²SCAN", "program": "our DFT code", "energy_above_hull_meV_per_atom": 0, "magnetic_order": "none"}, "run_times": {"this_property": ["Our DFT code, r²SCAN single point with Bader charges (5 atoms, 1,125 k-points): 24 s on 4 vCPUs (AMD EPYC)."]}}